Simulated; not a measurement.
{"formula": "Ni2GaO2(BO3)", "space_group": "Pbam", "property": "electric field gradients and quadrupole couplings", "method": {"name": "r²SCAN+U (U = 2.4 eV on Ni)", "program": "our DFT code", "known_error": "In our tests on 74 crystals, none a known magnet or with a U, 83 quadrupole couplings lay typically 10% from the measured ones, but small ones can be far off, and in four salts with nearly degenerate d orbitals Fe's Mössbauer splittings were mostly 1.6 to 3 times too large."}, "notes": ["The gradients are for atoms at rest. Vzz is the tensor's principal value of largest size. A coupling is the size of eQVzz/h, for the isotope's tabulated quadrupole moment Q (Stone, IAEA, INDC(NDS)-0833, 2021). A site's number counts its element's sites in the structure's order.", "The gradients are those of the magnetic state, whose order, uneven filling of the orbitals or slight distortion can give a site a gradient or an asymmetry that the structure's symmetry forbids. Where it makes a site's atoms differ, the largest is given. An NQR line leaves out the hyperfine field of that order, which would split it.", "The remaining notes are on the crystal's structure and ground state.", "In our tests on oxides of divalent Mn or Ni, the gap in r²SCAN with a U was mostly too narrow, by up to 1.8 eV.", "r²SCAN+U can choose the wrong magnetic order, or give one to a crystal that really has none."], "caution": "Some of these results are doubtful; see the notes after them.", "values": {"sites": {"Ni1": {"Vzz_1e21_V_per_m2": -6.06, "asymmetry": 0.01, "isotope": "61Ni", "quadrupole_coupling_size_MHz": 23.8, "highest_NQR_line_MHz": 11.9}, "Ni2": {"Vzz_1e21_V_per_m2": -1.88, "asymmetry": 0.23, "isotope": "61Ni", "quadrupole_coupling_size_MHz": 7.35, "highest_NQR_line_MHz": 3.71}, "Ni3": {"Vzz_1e21_V_per_m2": -7.45, "asymmetry": 0.03, "isotope": "61Ni", "quadrupole_coupling_size_MHz": 29.2, "highest_NQR_line_MHz": 14.6}, "Ga": {"Vzz_1e21_V_per_m2": 5.7, "asymmetry": 0.81, "Vzz_axis": "at 85° to its shortest bond (to O)", "isotope": "69Ga", "quadrupole_coupling_size_MHz": 23.6, "highest_NQR_line_MHz": 13.0}, "B": {"Vzz_1e21_V_per_m2": 2.69, "asymmetry": 0.08, "isotope": "11B", "quadrupole_coupling_size_MHz": 2.64, "highest_NQR_line_MHz": 1.32}, "O1": {"Vzz_1e21_V_per_m2": 1.91, "asymmetry": 0.88, "isotope": "17O", "quadrupole_coupling_size_MHz": 1.18, "highest_NQR_line_MHz": 0.319}, "O2": {"Vzz_1e21_V_per_m2": 4.75, "asymmetry": 0.91, "isotope": "17O", "quadrupole_coupling_size_MHz": 2.94, "highest_NQR_line_MHz": 0.789}, "O3": {"Vzz_1e21_V_per_m2": 5.54, "asymmetry": 0.74, "isotope": "17O", "quadrupole_coupling_size_MHz": 3.43, "highest_NQR_line_MHz": 0.947}, "O4": {"Vzz_1e21_V_per_m2": 5.71, "asymmetry": 0.48, "isotope": "17O", "quadrupole_coupling_size_MHz": 3.53, "highest_NQR_line_MHz": 1.02}, "O5": {"Vzz_1e21_V_per_m2": 5.17, "asymmetry": 0.27, "isotope": "17O", "quadrupole_coupling_size_MHz": 3.2, "highest_NQR_line_MHz": 0.947}}}, "structure": {"cell": {"a": 9.255, "b": 12.168, "c": 2.964}, "sites": [["Ni", "2a", 0, 0, 0], ["Ni", "2d", 0, 0.5, 0.5], ["Ni", "4g", 0.0012, 0.2816, 0], ["Ga", "4h", 0.2385, 0.8841, 0.5], ["B", "4h", 0.2288, 0.1389, 0.5], ["O", "4g", 0.11, 0.8567, 0], ["O", "4g", 0.1205, 0.4215, 0], ["O", "4h", 0.1231, 0.6403, 0.5], ["O", "4h", 0.1523, 0.0411, 0.5], ["O", "4h", 0.1543, 0.2376, 0.5]], "relaxed_in": "r²SCAN+U (U = 2.4 eV on Ni)", "starting_structure": "a measured one from the Crystallography Open Database"}, "ground_state": {"method": "r²SCAN+U", "program": "our DFT code", "energy_above_hull_meV_per_atom": 0, "magnetic_order": "antiferromagnetic"}, "notes_on_the_results": {"notes": ["By Löwdin's projections, Ga's p orbital along the axis of Vzz holds 0.43 electrons, and the two across it 0.45 each on average. These counts move charge from anions to cations, so they compare only between sites with like neighbours, and to about 0.03 electron. In our tests an imbalance of under 0.2 electron followed the gradient poorly.", "The gradient at Ni1, Ni2 and Ni3 is less sure than the known error says. In our repeats of gradients over 0.3 × 10²¹ V/m² that passed our other checks, our DFT code's and VASP's sizes differed by over a quarter at 17 of 48 sites of Ni and 12 of 44 of Ir, against 4% of all others.", "Where the asymmetry is near 1, Vzz's sign and axis say little."]}, "run_times": {"this_property": ["Our DFT code, r²SCAN+U single point with electric field gradients (36 atoms, 108 k-points, spin-polarised): 53 s on 16 vCPUs (AMD EPYC).", "Our DFT code, r²SCAN+U single point (36 atoms, 108 k-points, spin-polarised): 44 s on 16 vCPUs (AMD EPYC).", "Together these used 26 vCPU-minutes."]}}